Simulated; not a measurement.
{"material": "amorphous SiO₂/largely crystalline HfO₂ with an oxide layer of 50% Ag and 50% Lu, at 10.9×10¹⁴ cations/cm²", "family": "thinner and thicker dipole layers between amorphous silica and largely crystalline hafnia", "design": {"dopant": "Lu", "codopant": "Ag", "share": 50, "cations": 12}, "added_cations_1e14_per_cm2": {"Ag": 5.44, "Lu": 5.44}, "method": "Learned potentials made this structure. NEP89 quenched the two films, and PET-MAD relaxed them, and then, with every mass set to 25 u, melted the middle of the stack at 5000 K, held it at 3200 K for 4.5 ps, cooled it to 1400 K in 9 ps and then to 100 K, and relaxed it. r²SCAN at 500 eV (PAW, Γ point, dipole correction) then relaxed it for up to 12 steps, towards 0.12 eV/Å. Atoms tagged 0 stayed where the potentials put them, and those tagged 2 moved as one body. The undoped stacks' and crystalline oxides' values were calculated beforehand in the DFT code, with the same PAW files. A threshold shift is the vacuum step of a blank, which is the same stack with a layer of HfO₂, less this stack's. The blank's layer has as many cations as this one. What HSE06 adds to the blank is taken from a blank with eight. No cell was tested for whether bonds still join the silica to the hafnia.", "check_against_measurements": "At this dose the method failed its check. With La, Al and Y, mean shifts from the blank were 0.37 V off, where predicting no shift gives 0.29, though the three came out in the measured order. From the stack with no layer, which wasn't the check's zero, they were 0.20 V off. The measured values were interpolated or scaled from other doses, and the other elements and quantities are unchecked at this one. No measured shift was compared for Ag. No measured shift was compared for Lu.", "limits": "There is no silicon channel, gate metal or fixed charge, and the layer was put at the interface by hand. The potentials have no explicit long-range electrostatics. PET-MAD's energies favour large dipoles more than r²SCAN's do, so it probably exaggerates differences between layers. The slab's free faces can set its gap. The melt's height is fixed by an assumed volume for each oxide, which the added thickness mostly repeats.", "note": "This is one small glass. Its step scatters from glass to glass by 0.6 to 1.2 V, depending on the layer, so only the mean of many is a prediction. A state's shares are as the DFT code divides it among the atoms, and another division would give other shares.", "zero_of_the_shifts": "The blank only adds HfO₂ to HfO₂, which should shift nothing, yet its vacuum step lies 0.41 ± 0.05 V from that of the stack with no layer, for an unknown cause. So the zero of these shifts is unsure by about that much, and those from the blank were mostly more negative than the measured ones.", "threshold_shift_of_all_cells_V": {"mean": -1.001, "standard_error": 0.092, "cells": 122, "mean_from_the_stack_with_no_layer": -0.573}, "r2SCAN": {"vacuum_step_hafnia_less_silica_eV": -1.359, "slab_gap_eV": 2.275, "highest_filled_state_shares": {"O": 0.43, "Si": 0.02, "Hf": 0.0, "Lu": 0.02, "Ag": 0.54}, "lowest_empty_state_shares": {"O": 0.39, "Si": 0.02, "Hf": 0.01, "Lu": 0.05, "Ag": 0.53}, "threshold_shift_V": -0.665, "largest_force_left_eV_per_angstrom": 0.065, "dopants": {"Ag": {"effective_coordination_number": 3.14, "oxygen_bond_angstrom": 2.304, "share_of_its_oxygens_on_Si": 0.59, "share_of_its_oxygens_on_Hf": 0.35}, "Lu": {"effective_coordination_number": 4.92, "oxygen_bond_angstrom": 2.172, "share_of_its_oxygens_on_Si": 0.29, "share_of_its_oxygens_on_Hf": 0.57}}, "Si_O_Si_bridges": 44, "oxygens_on_one_Si": 8, "O_O_bonds": 0}, "structure_from_the_learned_potentials": {"cell_angstrom": [10.5, 10.5, 30.0], "elements": "O Si Si Si O O O Si O O O O O O O Si O O Si Si O O Si O O Si O O Si O Si O Si O Si O O O Si O O O O O Si Si O O O Si O O O O Si O O Si O O O O O Si O Si O Si Si Si O O O O O Hf O Hf O O Hf Hf Hf Hf Hf O O O Hf O O O O Hf O Hf O O O O O O O O O O O O O Hf O Hf Hf O Hf Hf O O O O Hf Hf O O O Hf O O Hf O Hf Hf Hf O O O Hf O O O O Hf O O Lu Lu Lu O O O Lu O Lu O Lu O O Ag Ag Ag O Ag O O O Ag O Ag", "tags": "111010100110101011000100100011101000011111101111011010101000010100111010111121111111212121222221221212221222122122211111211122211122221122122121111111111111111111111111", "positions_angstrom": [[1.584, 6.614, 17.236], [6.324, 9.362, 10.545], [3.001, 6.48, 13.376], [6.634, 8.382, 7.558], [6.665, 5.502, 11.517], [3.826, 2.789, 8.873], [6.958, 0.292, 11.041], [9.465, 2.589, 8.326], [0.504, 2.255, 7.862], [8.322, 6.755, 13.178], [0.735, 6.467, 10.684], [0.215, 10.23, 7.819], [3.262, 7.839, 12.52], [9.564, 5.928, 6.138], [2.479, 10.285, 12.14], [0.152, 10.073, 6.184], [10.326, 4.156, 11.739], [6.577, 2.922, 10.772], [8.408, 1.641, 5.889], [4.251, 2.934, 7.333], [5.741, 6.997, 7.56], [0.576, 1.72, 12.156], [5.97, 5.375, 7.481], [7.142, 5.053, 6.417], [4.698, 9.406, 10.832], [5.689, 0.572, 6.151], [8.088, 7.968, 7.015], [10.138, 7.206, 8.449], [9.858, 2.613, 11.508], [2.164, 5.352, 12.526], [6.086, 4.442, 10.467], [8.391, 1.663, 7.524], [3.338, 3.407, 10.272], [6.766, 9.087, 9.0], [2.854, 0.858, 6.197], [1.548, 0.157, 5.524], [4.211, 0.313, 5.481], [1.401, 0.808, 9.993], [10.055, 7.422, 10.058], [6.167, 0.28, 15.348], [4.482, 4.431, 10.776], [2.986, 2.736, 18.968], [1.924, 4.172, 10.183], [4.683, 4.481, 7.034], [1.501, 5.763, 15.845], [5.167, 0.777, 14.172], [9.815, 9.163, 14.79], [9.458, 2.376, 9.944], [3.076, 2.492, 6.272], [7.018, 1.742, 11.778], [8.663, 6.656, 10.457], [6.43, 4.784, 8.916], [6.858, 8.2, 11.552], [9.149, 4.119, 7.929], [3.794, 9.325, 12.198], [2.651, 0.53, 7.807], [2.105, 6.801, 14.704], [9.586, 7.378, 6.915], [9.504, 0.503, 5.49], [8.792, 3.213, 5.49], [6.974, 1.133, 5.3], [3.138, 2.216, 11.387], [6.045, 9.573, 6.645], [1.918, 1.125, 11.46], [5.433, 1.809, 7.188], [8.686, 4.574, 6.435], [8.519, 2.129, 12.319], [7.686, 6.76, 11.725], [1.123, 5.063, 11.299], [1.196, 0.878, 8.441], [6.054, 1.677, 13.09], [10.424, 8.464, 6.018], [8.435, 2.764, 20.974], [6.597, 0.22, 18.762], [10.043, 5.409, 18.911], [8.418, 6.765, 19.271], [10.121, 1.334, 22.885], [3.112, 3.923, 20.611], [4.953, 7.942, 20.959], [6.855, 5.39, 18.888], [4.825, 1.409, 19.289], [10.156, 4.101, 20.569], [10.064, 9.445, 20.575], [6.612, 9.363, 20.559], [6.621, 5.113, 24.273], [1.539, 5.212, 20.436], [4.872, 9.065, 24.638], [4.759, 2.67, 21.04], [4.872, 7.697, 23.167], [4.777, 5.384, 17.327], [3.116, 3.863, 22.687], [6.62, 6.581, 22.879], [10.124, 3.862, 22.69], [10.12, 5.112, 24.276], [3.118, 1.333, 22.882], [8.412, 1.584, 19.25], [4.868, 3.816, 24.638], [1.373, 9.062, 24.639], [8.621, 6.752, 17.248], [10.12, 6.581, 22.883], [4.904, 10.466, 20.784], [1.373, 3.815, 24.65], [1.37, 1.004, 24.7], [8.37, 1.008, 24.699], [3.216, 0.073, 18.917], [8.367, 6.26, 24.697], [6.628, 3.86, 22.69], [4.872, 1.006, 24.692], [4.702, 5.177, 20.254], [4.871, 2.447, 23.166], [6.628, 9.11, 22.684], [1.31, 1.351, 19.189], [1.37, 7.696, 23.164], [1.369, 6.258, 24.697], [8.371, 7.699, 23.165], [1.212, 6.802, 19.22], [7.212, 4.893, 15.87], [10.122, 8.044, 19.117], [10.215, 2.77, 19.078], [1.363, 7.954, 21.022], [10.121, 10.359, 24.27], [3.176, 9.221, 20.551], [1.364, 2.69, 21.043], [6.538, 2.759, 19.304], [3.122, 6.582, 22.883], [6.623, 10.362, 24.269], [10.123, 9.111, 22.683], [8.29, 0.064, 20.746], [6.642, 4.242, 20.628], [8.334, 8.017, 20.996], [1.37, 2.449, 23.174], [8.373, 2.451, 23.172], [3.12, 10.358, 24.269], [8.376, 3.816, 24.648], [1.384, 10.439, 20.669], [10.0, 0.276, 18.936], [3.12, 5.111, 24.274], [6.624, 1.333, 22.879], [6.684, 8.041, 18.913], [4.872, 6.258, 24.7], [8.374, 9.065, 24.64], [4.985, 6.74, 18.815], [3.12, 9.11, 22.682], [3.124, 7.634, 19.172], [6.213, 3.741, 17.366], [6.373, 9.298, 16.971], [5.643, 6.377, 15.576], [10.413, 5.521, 15.493], [8.242, 2.671, 17.356], [4.795, 7.979, 17.033], [9.149, 4.673, 16.966], [2.241, 4.341, 15.912], [3.015, 2.495, 16.479], [6.995, 8.014, 15.418], [8.983, 7.244, 15.141], [3.922, 1.687, 14.645], [4.42, 5.888, 13.878], [4.216, 3.691, 13.663], [8.151, 1.343, 15.648], [10.179, 9.145, 12.705], [4.707, 9.889, 13.422], [2.635, 8.965, 17.032], [8.413, 5.293, 20.835], [10.155, 8.888, 10.644], [4.903, 2.08, 17.327], [7.568, 9.442, 13.612], [1.463, 1.253, 17.129], [0.352, 10.442, 15.987]]}, "structure_after_r2SCAN": {"cell_angstrom": [10.5, 10.5, 30.0], "elements": "O Si Si Si O O O Si O O O O O O O Si O O Si Si O O Si O O Si O O Si O Si O Si O Si O O O Si O O O O O Si Si O O O Si O O O O Si O O Si O O O O O Si O Si O Si Si Si O O O O O Hf O Hf O O Hf Hf Hf Hf Hf O O O Hf O O O O Hf O Hf O O O O O O O O O O O O O Hf O Hf Hf O Hf Hf O O O O Hf Hf O O O Hf O O Hf O Hf Hf Hf O O O Hf O O O O Hf O O Lu Lu Lu O O O Lu O Lu O Lu O O Ag Ag Ag O Ag O O O Ag O Ag", "tags": "111010100110101011000100100011101000011111101111011010101000010100111010111121111111212121222221221212221222122122211111211122211122221122122121111111111111111111111111", "positions_angstrom": [[1.601, 6.526, 17.056], [6.328, 9.371, 10.535], [3.04, 6.5, 13.246], [6.634, 8.382, 7.558], [6.669, 5.466, 11.504], [3.826, 2.789, 8.873], [7.028, 0.27, 11.033], [9.465, 2.589, 8.326], [0.504, 2.255, 7.862], [8.31, 6.727, 13.123], [0.693, 6.5, 10.698], [0.215, 10.23, 7.819], [3.278, 7.855, 12.383], [9.564, 5.928, 6.138], [2.485, 10.314, 12.128], [0.152, 10.073, 6.184], [10.345, 4.162, 11.718], [6.579, 2.895, 10.697], [8.408, 1.641, 5.889], [4.251, 2.934, 7.333], [5.741, 6.997, 7.56], [0.557, 1.718, 12.158], [5.97, 5.375, 7.481], [7.142, 5.053, 6.417], [4.707, 9.492, 10.786], [5.689, 0.572, 6.151], [8.088, 7.968, 7.015], [10.138, 7.206, 8.449], [9.853, 2.626, 11.503], [2.207, 5.352, 12.43], [6.079, 4.419, 10.452], [8.391, 1.663, 7.524], [3.319, 3.434, 10.25], [6.766, 9.087, 9.0], [2.854, 0.858, 6.197], [1.548, 0.157, 5.524], [4.211, 0.313, 5.481], [1.393, 0.814, 9.992], [10.023, 7.439, 10.042], [6.212, 0.34, 15.234], [4.478, 4.434, 10.761], [3.002, 2.698, 18.756], [1.913, 4.213, 10.103], [4.683, 4.481, 7.034], [1.534, 5.73, 15.643], [5.174, 0.792, 14.086], [9.944, 9.141, 14.692], [9.457, 2.38, 9.941], [3.076, 2.492, 6.272], [7.03, 1.744, 11.726], [8.62, 6.692, 10.414], [6.43, 4.784, 8.916], [6.792, 8.174, 11.535], [9.149, 4.119, 7.929], [3.802, 9.358, 12.143], [2.651, 0.53, 7.807], [2.126, 6.831, 14.556], [9.586, 7.378, 6.915], [9.504, 0.503, 5.49], [8.792, 3.213, 5.49], [6.974, 1.133, 5.3], [3.096, 2.263, 11.376], [6.045, 9.573, 6.645], [1.905, 1.148, 11.455], [5.433, 1.809, 7.188], [8.686, 4.574, 6.435], [8.507, 2.161, 12.309], [7.649, 6.752, 11.688], [1.12, 5.08, 11.244], [1.196, 0.878, 8.441], [6.01, 1.696, 12.984], [10.424, 8.464, 6.018], [8.447, 2.69, 20.761], [6.61, 0.147, 18.584], [10.065, 5.333, 18.714], [8.427, 6.68, 19.054], [10.132, 1.259, 22.667], [3.131, 3.868, 20.404], [4.974, 7.861, 20.748], [6.875, 5.3, 18.674], [4.838, 1.338, 19.105], [10.169, 4.025, 20.355], [10.076, 9.365, 20.362], [6.628, 9.278, 20.352], [6.632, 5.038, 24.056], [1.557, 5.134, 20.226], [4.884, 8.99, 24.42], [4.767, 2.597, 20.829], [4.884, 7.622, 22.95], [4.839, 5.298, 17.083], [3.128, 3.788, 22.47], [6.632, 6.506, 22.661], [10.136, 3.788, 22.473], [10.132, 5.037, 24.059], [3.13, 1.259, 22.665], [8.427, 1.506, 19.034], [4.879, 3.741, 24.421], [1.385, 8.987, 24.422], [8.65, 6.63, 17.047], [10.131, 6.507, 22.666], [4.918, 10.382, 20.581], [1.384, 3.74, 24.433], [1.381, 0.93, 24.482], [8.382, 0.933, 24.481], [3.215, 0.018, 18.728], [8.379, 6.185, 24.48], [6.639, 3.786, 22.473], [4.883, 0.931, 24.474], [4.713, 5.101, 20.028], [4.883, 2.372, 22.949], [6.64, 9.035, 22.467], [1.326, 1.288, 19.022], [1.382, 7.622, 22.947], [1.381, 6.183, 24.48], [8.383, 7.624, 22.948], [1.219, 6.728, 19.026], [7.279, 4.789, 15.653], [10.131, 7.971, 18.903], [10.214, 2.709, 18.859], [1.371, 7.875, 20.809], [10.132, 10.284, 24.053], [3.188, 9.142, 20.333], [1.379, 2.608, 20.824], [6.557, 2.678, 19.102], [3.134, 6.508, 22.665], [6.635, 10.287, 24.052], [10.134, 9.036, 22.466], [8.305, -0.016, 20.534], [6.662, 4.166, 20.412], [8.344, 7.937, 20.783], [1.382, 2.374, 22.956], [8.384, 2.376, 22.954], [3.131, 10.283, 24.052], [8.387, 3.742, 24.431], [1.399, 10.356, 20.48], [10.034, 0.211, 18.748], [3.131, 5.036, 24.057], [6.636, 1.258, 22.662], [6.695, 7.962, 18.692], [4.884, 6.184, 24.483], [8.386, 8.99, 24.423], [5.002, 6.657, 18.581], [3.132, 9.035, 22.465], [3.142, 7.555, 18.964], [6.266, 3.623, 17.139], [6.314, 9.309, 16.794], [5.776, 6.329, 15.382], [10.455, 5.467, 15.28], [8.248, 2.523, 17.122], [4.811, 7.896, 16.821], [9.189, 4.564, 16.739], [2.296, 4.327, 15.654], [3.032, 2.505, 16.356], [7.092, 8.042, 15.316], [9.076, 7.253, 15.02], [3.908, 1.689, 14.521], [4.467, 5.922, 13.731], [4.249, 3.725, 13.633], [8.455, 1.112, 15.403], [10.18, 9.193, 12.606], [4.71, 9.877, 13.387], [2.668, 8.843, 16.736], [8.429, 5.219, 20.63], [10.12, 8.925, 10.578], [4.922, 1.986, 17.149], [7.609, 9.507, 13.534], [1.466, 1.281, 16.957], [0.484, 10.438, 15.811]]}, "run_times": ["melt and quench of 2 cells with the learned potential PET-MAD, 64 runs (168 atoms): 2,308 to 5,326 s each on 4 vCPUs (AMD EPYC, Intel Xeon).", "r²SCAN relaxation, 125 runs (168 atoms): 147 to 1,434 s each on 16 vCPUs (AMD EPYC, Intel Xeon).", "HSE06 single point, 4 runs (168 atoms): 546 to 1,213 s each on 16 vCPUs (AMD EPYC, Intel Xeon)."]}